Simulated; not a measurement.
{"formula": "Cu3MgCo4O12", "space_group": "Im-3", "property": "relaxed structure and formation energy", "method": {"name": "r²SCAN+U (U = 2.3 eV on Co)", "program": "dft", "known_error": "On oxides and halides with a U in our tests, it missed measured formation enthalpies by 0.03 eV per atom and volumes by 1% on average. Its competing phases and elements may have used any of our builds. Put on one zero, their energies agreed within 0.13 meV per atom in nine of ten, but about one magnetic run in fifty ended in another state."}, "notes": ["A learned potential took the relaxation's first steps, and DFT finished it. No distortion of lower symmetry was looked for, except any that an order of spins or orbitals brings, so the crystal may be unstable against one.", "The hull is built from a list of measured and predicted phases of these elements, in the same method. Most of those were relaxed by a learned potential and then loosely by DFT, which in a few left the potential's cell as it was.", "The energies of the metals with a U, and of O₂, F₂ and Cl₂, each have a shift that is fitted to measured formation enthalpies.", "The states at the Fermi level are averaged over about 0.1 eV.", "The formation energy is relative to fcc Cu, hcp Mg, Co's fitted energy and O₂'s fitted energy.", "The relaxed crystal is itself among the listed phases, one from the Materials Project.", "r²SCAN binds monovalent Cu in oxides too weakly against divalent Cu and the metal, by about 0.1 eV for each Cu atom in our test against measurement. So it makes Cu₂O unstable against CuO and Cu, though the real one is stable.", "r²SCAN+U can choose the wrong magnetic order, or give one to a crystal that really has none."], "caution": "Some of these results are doubtful; see the notes after them.", "structure": {"cell": {"a": 7.043}, "sites": [["Cu", "6b", 0, 0.5, 0.5], ["Mg", "2a", 0, 0, 0], ["Co", "8c", 0.25, 0.25, 0.25], ["O", "24g", 0, 0.1725, 0.3054]], "relaxed_in": "r²SCAN+U (U = 2.3 eV on Co)", "before_relaxation": {"source": "a calculated one from the Alexandria database", "space_group": "Im-3", "cell": {"a": 7.2}, "sites": [["Cu", "6b", 0, 0.5, 0.5], ["Mg", "2a", 0, 0, 0], ["Co", "8c", 0.25, 0.25, 0.25], ["O", "24g", 0, 0.1723, 0.3053]]}}, "values": {"formation_energy_eV_per_atom": -1.095, "energy_above_hull_meV_per_atom": 97, "band_gap_eV": 0.0, "states_at_fermi_level_per_eV_per_atom": 0.36, "unenhanced_sommerfeld_coefficient_mJ_per_K2_per_mol_of_atoms": 0.84, "density_g_per_cm3": 6.11, "volume_Å3_per_atom": 8.73, "magnetic_order": "ferromagnetic", "kind_of_order_is_decided_in_this_method": true, "net_moment_μB_per_formula_unit": 0.39, "dimensions_of_bonding": 3, "is_polar": false, "nearest_neighbours_Å": {"Cu–O": 1.83, "Co–O": 1.88, "Mg–O": 2.47}, "neighbours": {"Cu": "4 O at 1.83 Å [CuO₄ square, angles 83 to 97°]", "Mg": "12 O at 2.47 Å [MgO₁₂ icosahedron]", "Co": "6 O at 1.88 Å [CoO₆ octahedron]", "O": "1 Cu at 1.83 Å, 2 Co at 1.88 Å and 1 Mg at 2.47 Å"}, "shortest_distances_of_other_pairs_Å": {"Cu–Co": 3.05, "Mg–Co": 3.05, "Cu–Cu": 3.52, "Cu–Mg": 3.52, "Co–Co": 3.52}, "lowest_mixture_of_other_formulas": [{"formula": "Cu3O4", "space_group": "P2_1/c", "share_of_atoms": 0.35, "formation_energy_eV_per_atom": -0.753, "structure_is_by_analogy": true}, {"formula": "MgCo2O4", "space_group": "Fd-3m", "share_of_atoms": 0.35, "formation_energy_eV_per_atom": -1.78, "structure_is_from": "the Materials Project"}, {"formula": "Co3O4", "space_group": "Fd-3m", "share_of_atoms": 0.233, "formation_energy_eV_per_atom": -1.309, "structure_is_from": "the Materials Project"}, {"formula": "O2", "share_of_atoms": 0.067}], "energy_above_that_mixture_meV_per_atom": 97}, "notes_on_the_results": {"notes": ["One compound that might be among its lowest competing phases, Cu₅Co₁₉O₃₂ (structure by analogy, space group R3m, with 56 atoms in its primitive cell), went uncalculated, so the energy above the hull may be too low.", "Through its 4 O, Cu shares edges with 2 Mg, and corners with 8 Co. Through its 12 O, Mg shares faces with 8 Co, and edges with 6 Cu. Through its 6 O, Co shares faces with 2 Mg, and corners with 6 Cu and 6 Co (Co–O–Co 138°).", "Another structure of this formula, one from the Materials Project in space group R3, is level with the crystal, and has nearly the same volume.", "Occupations of the d shells' natural orbitals, out of 1 for each spin, with U = 2.3 eV on Co: Co, majority 0.99, 0.98, 0.96, 0.35, 0.34 and minority 0.98, 0.96 × 2, 0.35, 0.34.", "Its Fermi level lies about 0.3 eV below a gap of about 0.5 eV, with 1 hole between them for every 20 atoms.", "The crystal comes out as a metal with its U, which suits insulators: a U favours moments, and an order of charges or orbitals that would open a gap can be missed."]}, "run_times": {"relaxation_and_ground_state": ["The learned potential PET-OMat, first guess at the structure, which DFT may not use (20 atoms): 14 s on 4 vCPUs (AMD EPYC).", "r²SCAN+U single point, 21 runs (20 atoms): from 21 s (4×4×4 k-mesh, spin-polarised) to 52 s (108 k-points, spin-polarised, light settings) on 4 vCPUs (Intel Xeon), summing to 14 min.", "r²SCAN+U single point, 10 runs (spin-polarised): from 17 s (20 atoms, 108 k-points, light settings) to 5.2 min (80 atoms, 144 k-points) on 16 vCPUs (Intel Xeon), summing to 14 min.", "r²SCAN+U search for the lowest filling of the orbitals, 2 runs (20 atoms, spin-polarised, light settings): 5.9 min (16 k-points) and 14 min (3×3×3 k-mesh) on 4 vCPUs (Intel Xeon).", "r²SCAN+U relaxation, 6 runs: from 36 s (20 atoms, 500 k-points, 5 steps) to 6.5 min (80 atoms, 64 k-points, spin-polarised, 6 steps) on 16 vCPUs (Intel Xeon), summing to 13 min.", "r²SCAN+U single point with band energies, 3 runs (20 atoms, 500 k-points, spin-polarised): from 42 s (bands at 15 k-points) to 62 s (bands at 244 k-points) on 16 vCPUs (Intel Xeon), summing to 2.6 min.", "Together these used 10 vCPU-hours."]}}